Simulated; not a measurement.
{"formula": "TiTaCrMn", "space_group": "F-43m", "property": "magnetic ground state among collinear orders", "method": {"name": "r²SCAN", "program": "dft", "known_error": "On metals of V to Ni other than oxides and halides in our tests, it told rightly whether a magnet has a net moment or is an antiferromagnet in 82 of 96, made strong magnets' net moments 14% too large on average, and gave moments to 13 of 22 that have no magnetic order. Its competing phases and elements may have used any of our builds. Put on one zero, their energies agreed within 0.13 meV per atom in nine of ten, but about one magnetic run in fifty ended in another state."}, "notes": ["The moments are spins alone, and a site's is that within a sphere whose radius is about 0.4 of its atom's shortest bond.", "The values with spin–orbit coupling rest on a further run, with no atom moved and the spins started along c. All the others leave it out.", "Moments that are too large can reverse the polarisation's sign, as they do in iron.", "r²SCAN puts the magnetic metals Cr, Fe and Co too low in energy beside many of their compounds, so one that has been made can seem unstable, most of all where that element is among its competing phases.", "In our tests r²SCAN made most magnetic metals' net moments too large, a few by over half. A weak moment can be several times too large, and even a large one may not be real."], "caution": "Some of these results are doubtful; see the notes after them.", "values": {"magnetic_order": "ferromagnetic", "kind_of_order_is_decided_in_this_method": true, "net_moment_μB_per_formula_unit": 1.7, "magnetisation_T": 0.35, "site_moments_μB": {"Ti": -0.45, "Ta": -0.34, "Cr": 1.68, "Mn": 1.04}, "spin_polarisation_at_fermi_level_percent": -74, "with_spin_orbit": {"sizes_of_spin_moments_μB": {"Ti": 0.45, "Ta": 0.34, "Cr": 1.68, "Mn": 1.05}, "net_spin_moment_μB_per_formula_unit": 1.71}, "without_it_on_the_same_k_points": {"sizes_of_spin_moments_μB": {"Ti": 0.45, "Ta": 0.35, "Cr": 1.67, "Mn": 1.05}, "net_spin_moment_μB_per_formula_unit": 1.7}, "list_of_orders": [{"order": "parallel spins", "energy_meV_per_magnetic_atom": 0}, {"order": "spins opposed in 1/6 of the Cr–Mn pairs at 3.05 Å", "energy_meV_per_magnetic_atom": 39}, {"order": "spins opposed in 1/3 of the Cr–Mn pairs at 3.05 Å (0.2 μB on Mn)", "energy_meV_per_magnetic_atom": 69}, {"order": "spins opposed in half of the Cr–Mn pairs at 3.05 Å (0.2 μB on Mn)", "energy_meV_per_magnetic_atom": 80}]}, "structure": {"cell": {"a": 6.107}, "sites": [["Ti", "4a", 0, 0, 0], ["Ta", "4b", 0.5, 0.5, 0.5], ["Cr", "4c", 0.25, 0.25, 0.25], ["Mn", "4d", 0.75, 0.75, 0.75]], "relaxed_in": "r²SCAN", "starting_structure": "a calculated one from the Alexandria database"}, "ground_state": {"method": "r²SCAN", "program": "dft", "energy_above_hull_meV_per_atom": 60}, "notes_on_the_results": {"notes": ["By their coarse meshes of k-points, the list's energies can be several meV off.", "The polarisation is averaged over about 0.1 eV, and is negative since it favours the minority spin.", "The opposed moments on Ti and Ta are too small to count in the order's name, and over 0.5 μB they would make it ferrimagnetic.", "This is the lowest state found from 16 collinear starts. The list's distances and energies, per Cr or Mn atom, are from rougher runs with fewer k-points, on the structure relaxed from parallel spins. With the two compared states relaxed and with the full k-points, the best other state of short period (spins opposed in 1/3 of the pairs at 3.05 Å) lies 66 meV per Cr or Mn atom higher. An order that turns over less often, as with two layers up and two down, or unevenly, as with one spin in four, lies closer to parallel spins, at +33 meV per Cr or Mn atom with the full k-points, but isn't counted as the best other state. The list leaves out the state without moments, which lies at +141."]}}